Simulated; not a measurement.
{"formula": "La2Ni3Cu", "space_group": "Fmmm", "property": "magnetic ground state among collinear orders", "method": {"name": "r²SCAN", "program": "dft", "known_error": "On metals of V to Ni other than oxides and halides in our tests, it told rightly whether a magnet has a net moment or is an antiferromagnet in 82 of 96, made strong magnets' net moments 14% too large on average, and gave moments to 13 of 22 that have no magnetic order. Its competing phases and elements may have used any of our builds. Put on one zero, their energies agreed within 0.13 meV per atom in nine of ten, but about one magnetic run in fifty ended in another state."}, "notes": ["The moments are spins alone, and a site's is that within a sphere whose radius is about 0.4 of its atom's shortest bond.", "A label such as Ni1 counts that element's sites, in the structure's order.", "Plain r²SCAN's moments in the antiferromagnetic metals that we tested were about right where the measured ones are large, but 1 to 2 μB too high where those are about 2 μB or less. Plain r²SCAN also gives moments, small or large, to many metals that have no magnetic order."], "caution": "Some of these results are doubtful; see the notes after them.", "structure": {"cell": {"a": 7.972, "b": 8.245, "c": 14.22}, "sites": [["La", "8f", 0.25, 0.25, 0.25], ["La", "8g", 0.25, 0, 0], ["Ni", "8i", 0, 0, 0.1639], ["Ni", "16m", 0, 0.2459, 0.0822], ["Cu", "8i", 0, 0, 0.3333]], "relaxed_in": "r²SCAN", "starting_structure": "a calculated one from the Alexandria database"}, "values": {"magnetic_order": "antiferromagnetic", "kind_of_order_is_decided_in_this_method": false, "net_moment_μB_per_formula_unit": 0.0, "site_moments_μB": {"Ni1": [0.2, -0.2], "Ni2": [0.21, -0.21]}, "list_of_orders": [{"order": "the ground state's order (spins opposed in all of the Ni2–Ni2 pairs at 3.99 Å and none of the Ni1–Ni2 pairs at 4.17 Å)", "energy_meV_per_magnetic_atom": -0.9}, {"order": "parallel spins", "energy_meV_per_magnetic_atom": 0}, {"order": "spins opposed in all of the Ni2–Ni2 pairs at 3.99 Å and all of the Ni1–Ni2 pairs at 4.17 Å (0.2 μB on only 2/3 of the Ni)", "energy_meV_per_magnetic_atom": 2.6}]}, "ground_state": {"method": "r²SCAN", "program": "dft", "energy_above_hull_meV_per_atom": 21}, "notes_on_the_results": {"notes": ["By their coarse meshes of k-points, the list's energies can be several meV off.", "The magnetic order is undecided, since the lowest states are too close to rank with confidence. One of them has a net moment of 0.4 μB per formula unit, and the values are for another. Spins are parallel out to 2.34 Å, and opposed in all of the Ni2–Ni2 pairs at 3.99 Å and in none of the Ni1–Ni2 pairs at 4.04 Å. The spins form alternating (100) layers, 4.0 Å apart. DFT often gives a metal weak moments that the real one lacks, so this one's may not be real.", "This is the lowest state found from 28 collinear starts. The list's distances and energies, per Ni, are from rougher runs with fewer k-points, on the structure relaxed from parallel spins. With the full k-points, and relaxed only where that promised a gain, this state lies 1.1 meV per Ni below parallel spins. Relaxing this order promised next to no gain, so its structure is the one to which the parallel start relaxed. The list leaves out further states, from +3.0 up."]}}